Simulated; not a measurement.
{"formula": "Sb4O5Br2", "space_group": "P2_1/c", "property": "relaxed structure and formation energy", "method": {"name": "r²SCAN+rVV10", "program": "our DFT code", "known_error": "On layered crystals in our tests, it missed measured formation enthalpies by 0.08 eV per atom and volumes by 1.9% on average. Its competing phases and elements may have used any of our builds. Put on one zero, their energies agreed within 0.13 meV per atom in nine of ten, but about one magnetic run in fifty ended in another state."}, "notes": ["The values with spin–orbit coupling rest on a further run, with no atom moved. All the others leave it out. In our tests on six compounds, our DFT code and VASP differed by 0.01 eV per atom on average in the coupling's effect on the formation energy.", "The hull is built from a list of measured and predicted phases of these elements, in the same method. Most of those were relaxed by a learned potential and then loosely by DFT, which in a few left the potential's cell as it was.", "A label such as Sb1 counts that element's sites, in the structure's order.", "The formation energy is relative to rhombohedral Sb, O₂ molecules and solid Br₂.", "Our list of phases has no other structure of this formula, so none was compared.", "The gap in r²SCAN+rVV10 is typically 20 to 30% too narrow, by our tests.", "With spin–orbit coupling a gap in r²SCAN+rVV10 is usually too narrow, so it needn't be nearer the real one than the gap without."], "caution": "Some of these results are doubtful; see the notes after them.", "values": {"formation_energy_eV_per_atom": -1.299, "energy_above_hull_meV_per_atom": 0, "cohesive_energy_eV_per_atom": 3.88, "band_gap_eV": 2.58, "gap_is_direct": false, "least_direct_gap_eV": 3.04, "density_g_per_cm3": 5.34, "volume_Å3_per_atom": 20.53, "magnetic_order": "none", "formation_energy_with_spin_orbit_eV_per_atom": -1.285, "band_gap_with_spin_orbit_eV": 2.48, "least_direct_gap_with_spin_orbit_eV": 2.99, "dimensions_of_bonding": 2, "is_polar": false, "nearest_neighbours_Å": {"Sb–O": 1.92, "Sb–Br": 2.96}, "neighbours": {"Sb1": "4 O at 1.92 to 2.34 Å, 3 Br (1 at 3.36, 1 at 3.37 and 1 at 3.48 Å) and 2 Sb at 3.40 and 3.45 Å", "Sb2": "3 O (1 at 1.98, 1 at 2.02 and 1 at 2.09 Å), 2 Br at 2.96 and 3.49 Å and 1 Sb at 3.40 Å [1 more Br at 3.69 Å]", "O1": "2 Sb at 1.92 Å (180° apart)", "O2": "3 Sb (1 at 2.02, 1 at 2.07 and 1 at 2.18 Å)", "O3": "3 Sb (1 at 1.98, 1 at 2.09 and 1 at 2.34 Å)", "Br": "5 Sb (1 at 2.96 and 4 at 3.36 to 3.49 Å)"}, "lowest_mixture_of_other_formulas": [{"formula": "Sb8O11Br2", "space_group": "P-1", "share_of_atoms": 0.636, "formation_energy_eV_per_atom": -1.383, "structure_is_from": "the Materials Project"}, {"formula": "SbOBr", "space_group": "P2_1/c", "share_of_atoms": 0.364, "formation_energy_eV_per_atom": -1.133, "structure_is_from": "the Materials Project"}], "energy_above_that_mixture_meV_per_atom": -7}, "measured": ["Measured at 293 K: a = 6.607 Å, b = 5.143 Å, c = 13.470 Å and β = 97.93° (Paul et al., RSC Advances, 2022; COD 7244610). The relaxed volume is 0.3% smaller. In the measured cell, the relaxed fractional coordinates put every atom within 0.06 Å of its measured place.", "Measured: band gap 3.4 eV (powder, UV-vis absorption edge).", "Measured: volume 20.61 Å³/atom (293 K, diffraction)."], "structure": {"cell": {"a": 6.62, "b": 5.174, "c": 13.36, "beta": 99.18}, "sites": [["Sb", "4e", 0.1753, 0.2237, 0.5564], ["Sb", "4e", 0.1975, 0.6185, 0.8004], ["O", "2a", 0, 0, 0], ["O", "4e", 0.0679, 0.0066, 0.4183], ["O", "4e", 0.069, 0.159, 0.2093], ["Br", "4e", 0.4892, 0.2086, 0.8832]], "relaxed_in": "r²SCAN+rVV10", "before_relaxation": {"source": "a measured one from the Crystallography Open Database", "space_group": "P2_1/c", "cell": {"a": 6.607, "b": 5.143, "c": 13.47, "beta": 97.93}, "sites": [["Sb", "4e", 0.175, 0.2243, 0.5521], ["Sb", "4e", 0.194, 0.621, 0.7988], ["O", "2a", 0, 0, 0], ["O", "4e", 0.0675, 0.0033, 0.4179], ["O", "4e", 0.0698, 0.1578, 0.2102], ["Br", "4e", 0.4902, 0.2068, 0.8823]]}}, "notes_on_the_results": {"notes": ["A learned potential took the relaxation's first steps, and DFT finished it. Its relaxation looked for no distortion of lower symmetry, except any that an order of spins or orbitals brings. A separate calculation of its harmonic phonons, in the same method, gave an imaginary mode. That may mean that the crystal would distort at 0 K. These values are for the structure as given.", "Through its 4 O and 3 Br, Sb1 shares edges with 6 Sb, and corners with 7 Sb. Through its 3 O and 2 Br, Sb2 shares edges with 3 Sb, and corners with 8 Sb (Sb–O/Br–Sb 81 to 178°).", "The strongest bonds, judged by their lengths, form layers, and the shortest contact between those is Sb–Br at 3.36 Å.", "The relaxed crystal is itself among the listed phases, one from the Materials Project, and the Materials Project or the COD lists a sample in its space group.", "No moments survive from a start with parallel spins.", "The band gap is indirect, from Γ to the zone-boundary point k = (0.5, 0, 0). The least direct gap lies at Γ. Here k is in the reciprocal axes of the conventional cell."]}, "run_times": {"relaxation_and_ground_state": ["Our DFT code, r²SCAN+rVV10 single point, 2 runs (22 atoms): 6 s (18 k-points) and 29 s (24 k-points, spin-polarised) on 4 vCPUs.", "Our DFT code, r²SCAN+rVV10 relaxation (22 atoms, 24 k-points, 8 steps): 88 s on 4 vCPUs (AMD EPYC 7R43).", "Our DFT code, r²SCAN+rVV10 relaxation (22 atoms, 105 k-points, 2 steps): 11 s on 16 vCPUs (Intel Xeon).", "Our DFT code, r²SCAN+rVV10 single point with band energies (22 atoms, 24 k-points, bands at 76 k-points): 9 s on 16 vCPUs (AMD EPYC).", "Our DFT code, r²SCAN+rVV10 single point with band energies, 2 runs (22 atoms, 24 k-points): 13 s (bands at 10 k-points) and 51 s (bands at 35 k-points) on 4 vCPUs (Intel Xeon).", "Our DFT code, r²SCAN+rVV10+SOC single point with band energies (22 atoms, 18 k-points, bands at 12 k-points): 33 s on 4 vCPUs (Intel Xeon 6975P-C).", "Our DFT code, r²SCAN+rVV10+SOC single point with band energies (22 atoms, 18 k-points, with a search for the band edges over many further k-points): 21 s on 16 vCPUs (AMD EPYC).", "Together these used 26 vCPU-minutes."]}}